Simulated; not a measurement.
{"formula": "Na3SbSe4", "space_group": "I-43m", "property": "orbital make-up of the electronic states", "method": {"name": "r²SCAN+rVV10, with Löwdin's projections of the states", "program": "our DFT code", "known_error": "In our tests on 61 crystals, our DFT code and VASP agreed within 0.05 eV on a centre and 1 point on a share nine times in ten, but another choice of orbitals often changes a share by 10 to 60% of itself, and typically moves a centre by 0.1 eV, or by 0.3 for an early metal's d and 0.7 for a metal's p."}, "notes": ["Our DFT code projects the states on free atoms' orbitals, made orthogonal by Löwdin's method, and our own script averages over energy, so counts and shares are approximate.", "A shell's centre is the mean energy of the middle 80% of its filled states, over all its element's atoms, and its marks are the means around their 10% and 90% points. Its count includes its share of the bonds, so a formally empty shell has one too.", "Energies are from the valence-band top, and states are counted down to −17 eV. A shell may have gaps between its marks, so its centre is a mean and needn't be a level. Weight in a distant band can pull a mark far out, and the centre too.", "The shares of the highest filled and the lowest empty state are means over any states that are degenerate with them. Those within 0.3 eV can differ, since a flatter band nearby can outweigh that state.", "The rest of the states lies in shells that aren't named, such as most elements' outer s, or in no orbital, as between the atoms. Most metals' empty p shells aren't projected on, so their neighbours' counts and shares take in part of that weight.", "These states are calculated without spin–orbit coupling, which would split Sb 5p and Se 4p.", "The remaining notes are on the crystal's structure and ground state.", "The gap in r²SCAN+rVV10 is typically 20 to 30% too narrow, by our tests."], "structure": {"cell": {"a": 7.425}, "sites": [["Na", "6b", 0, 0.5, 0.5], ["Sb", "2a", 0, 0, 0], ["Se", "8c", 0.1936, 0.1936, 0.1936]], "relaxed_in": "r²SCAN+rVV10", "starting_structure": "a measured one from the Crystallography Open Database"}, "values": {"filled_shells": {"Sb 5s": {"electrons_per_atom": 1.4, "centre_eV": -10.28, "lower_mark_eV": -13.8, "upper_mark_eV": -8.0}, "Sb 5p": {"electrons_per_atom": 2.7, "centre_eV": null, "lower_mark_eV": null, "upper_mark_eV": -2.8}, "Se 4p": {"electrons_per_atom": 4.8, "centre_eV": -1.78, "lower_mark_eV": -4.3, "upper_mark_eV": -0.5}}, "shares_within_0.3_eV_of_the_valence_band_top_percent": {"Se 4p": 98, "the rest": 1}, "shares_within_0.3_eV_of_the_conduction_band_bottom_percent": {"Se 4p": 63, "Sb 5s": 30, "the rest": 7}, "shares_of_the_highest_filled_state_percent": {"Se 4p": 99, "the rest": 1}, "shares_of_the_lowest_empty_state_percent": {"Se 4p": 59, "Sb 5s": 32, "the rest": 9}}, "ground_state": {"method": "r²SCAN+rVV10", "program": "our DFT code", "energy_above_hull_meV_per_atom": 0, "magnetic_order": "none"}, "notes_on_the_results": {"notes": ["Part of Sb 5p lies far down, among the s bands, which pull its lower mark down to −12.3 eV, and can pull its centre too, which comes out at −5.34 eV, so neither is given as a value."]}, "run_times": {"this_property": ["Our DFT code, r²SCAN+rVV10 single point with density of states (8 atoms, 5×5×5 k-mesh, 11×11×11 k-mesh for the density of states): 10 s on 16 vCPUs (AMD EPYC)."]}}